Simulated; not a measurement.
{"title": "Diffusion of C through CoSi₂, as an interstitial", "series": ["C in silicides, between the sites", "Light impurities in CoSi₂, between the sites"], "method": "Plane-wave PAW DFT in VASP 6.6.1, in a neutral periodic cell of the ideal crystal, of fixed size, with no spin–orbit coupling. The supercells have no spin, though PBEsol tested the guest's main structures for a moment. The learned potentials PET-OMat-S 1.0 and PET-MAD-S 1.6 proposed structures and shaped the optimiser's steps, and give none of the values. r²SCAN relaxed them with quicker settings: a coarse 2×2×2 k-mesh, a smearing of 0.2 eV, a cutoff of 400 eV, and softer PAW datasets, some with fewer semicore shells. Those also gave the guest's force constants, by central differences with the host held still. Its final energies are single points at 500 eV, with the recommended or harder datasets, on a 4×4×4 mesh in the coarse mesh's density (Harris's energy), extrapolated from a smearing of 0.1 eV to none. For those each structure was given any symmetry that it had within 0.1 Å, and stretched to those datasets' lattice, which was relaxed at 800 eV. r²SCAN+rVV10, PBEsol and RPBE gave single points at those structures on the coarse mesh, stretched to each one's own lattice (for r²SCAN+rVV10 only to first order, by the pressure), and take r²SCAN's correction for the mesh and its force constants. Each relaxed its own gases and elements.", "search": "Between them the potentials found 32 forms and tried 168 paths. r²SCAN's runs on those that could matter numbered 43 for single points, 6 for relaxations and 6 for searches for saddles. Each new saddle that converged was followed down to its ends. Twenty random cases were searched again, harder and from another seed but with the same potentials. They gave no path that was over 0.02 eV (1%) lower. The guest may push out a host atom that stays near, but the crystal has no other defect. In a real film, grain boundaries are often much faster than the lattice.", "definitions": "A migration barrier is the highest saddle of the lowest path found on which the guest can travel without end in those directions, over its lowest form. Directions are on the conventional cell's three axes. The diffusivity is a lone interstitial's, from harmonic transition-state theory for each hop found, summed over the crystal's network of them. It counts only the guest's own vibrations, and leaves out the host's, tunnelling, recrossing, expansion, melting and changes of phase. The theory fails where a barrier is under a few kT, and an error of 0.1 eV is 0.75 decades at 400 °C. The activation energy and D₀ are those of the tangent to ln D against 1/kT. The permeability is the interstitials' steady flux times a film's thickness, with 1 bar of each named gas on one side and no guest on the other. It assumes a dilute solution, surfaces in equilibrium with the gases, and that no compound of the guest forms, so under a reactive gas it's only a coefficient, to be scaled down to the guest's real activity. A relaxation volume is the defect's swelling of the crystal at a fixed shape: the rise in the cell's pressure times its volume, over the bulk modulus for an even scaling of the perfect crystal. A free crystal's can differ much where the crystal is anisotropic or its atoms shift under pressure, and a small one even in sign. The strain energy is roughly what the even swelling would release, and hasn't been taken off.", "known_errors": "The main method was set against measurements of B, C, N or O in compounds: 1 of its activation energies was off by 8% (0.17 eV too high). That had too few cases for a verdict. Any other quantity here is unchecked. In tests, a still finer mesh moved barriers by up to 0.04 eV (3%) in eight cases, harder datasets at 600 eV by up to 0.01 eV (1%) in six, and a self-consistent density by as much in five. The fine mesh's own correction can be 0.2 eV (about 10%), so the path that the coarse one chose may not be quite the lowest. The cell's size wasn't tested. Relaxation volumes come from the coarse mesh, and were up to 12% off for five interstitials, and probably about 20% for copper's vacancy, though one doubtful test gave 50%. A hop that seemed to lie well under the highest had only one single point, which can miss its top.", "doubts": ["Some of these results are doubtful; see the notes after them."], "host": {"name": "CoSi₂", "structure": "fluorite", "space_group": "Fm-3m (225)", "r²SCAN lattice constants, Å": [5.314, 5.314, 5.314], "r²SCAN bulk modulus, under a uniform stretch with no relaxation, GPa": 198, "supercell": "192 sites, about 15 Å or more from their images", "formation energy, eV per atom": {"r²SCAN": -0.42, "r²SCAN+rVV10": -0.43, "PBEsol": -0.58, "RPBE": -0.42}, "r²SCAN mean Bader charges, e": {"Co": -1.23, "Si": 0.62}}, "traps": "In r²SCAN, the Co vacancy binds this guest by 1.41 eV. In r²SCAN, the Si vacancy binds this guest by 1.44 eV. Such traps lower the effective diffusivity, but not the steady permeation by interstitials.", "values": {"migration barrier in all three dimensions, eV": {"static": {"r²SCAN": 1.51, "r²SCAN+rVV10": 1.62, "PBEsol": 1.56, "RPBE": 1.16}, "with zero-point energies": {"r²SCAN": 1.53, "r²SCAN+rVV10": 1.64, "PBEsol": 1.58, "RPBE": 1.18}}, "agreement": "r²SCAN, r²SCAN+rVV10, PBEsol and RPBE put the lowest static barrier from 1.16 to 1.62 eV, a spread of 30% of r²SCAN's value.", "diffusivity": {"log₁₀ D, with D in m²/s": {"100 °C": {"r²SCAN": -28.6, "r²SCAN+rVV10": -30.0, "PBEsol": -29.0, "RPBE": -23.8}, "400 °C": {"r²SCAN": -19.2, "r²SCAN+rVV10": -20.0, "PBEsol": -19.4, "RPBE": -16.4}, "800 °C": {"r²SCAN": -14.7, "r²SCAN+rVV10": -15.3, "PBEsol": -14.9, "RPBE": -13.0}}, "activation energy at 400 °C, eV": {"r²SCAN": 1.57, "r²SCAN+rVV10": 1.68, "PBEsol": 1.6, "RPBE": 1.22}, "log₁₀ D₀ at 400 °C, with D₀ in m²/s": {"r²SCAN": -7.4, "r²SCAN+rVV10": -7.4, "PBEsol": -7.4, "RPBE": -7.3}}, "log₁₀ of the permeability, in atoms m⁻¹ s⁻¹": {"under CH₄ and H₂": {"100 °C": {"r²SCAN": -36.9, "r²SCAN+rVV10": -35.6, "PBEsol": -35.3, "RPBE": -33.7}, "400 °C": {"r²SCAN": -7.9, "r²SCAN+rVV10": -7.1, "PBEsol": -7.0, "RPBE": -6.0}, "800 °C": {"r²SCAN": 5.9, "r²SCAN+rVV10": 6.4, "PBEsol": 6.4, "RPBE": 7.1}}}}, "the lowest form, in r²SCAN": {"form": "The guest is on a site of Co, 0.3 Å from its centre. An atom of Co (4.7 Å from the guest) lies off the sites, or shares one.", "guest's nearest atoms' distances, Å": {"Si": [2.1, 2.11, 2.12, 2.12, 2.21, 2.59, 2.59, 2.65]}, "guest's Bader charge, e": -2.22, "guest's Bader volume, Å³": 14.1, "quanta of the guest's vibrations, meV": [36, 38, 43], "relaxation volume, Å³": -1.6, "strain energy of the fixed cell, eV": 0.0, "atoms around the guest (x y z from it, Å)": "Si -1.27 -1.10 1.27; Si -1.09 1.45 1.09; Si 1.37 -1.04 1.23; Si -1.23 -1.04 -1.37; Si 1.39 -1.03 -1.39; Si 1.48 1.68 1.31; Si -1.31 1.68 -1.48; Si 1.46 1.67 -1.46; Co -2.55 -2.35 -0.08; Co 0.08 -2.35 2.55"}, "the highest saddle for travel in all three dimensions, in r²SCAN": {"on a hop in which": "the guest moves 1.07 Å", "form": "The guest lies 0.92 Å from the nearest site, which is one of Si. Site with no atom of its own within 0.7 Å: Si (0.9 Å from the guest). An atom of Si (1.7 Å from the guest) lies off the sites, or shares one.", "guest's nearest atoms' distances, Å": {"Co": [1.71], "Si": [1.73, 2.13]}, "guest's Bader charge, e": -1.68, "guest's Bader volume, Å³": 12.3, "quanta of the guest's vibrations across the path, meV": [26, 133], "relaxation volume, Å³": 11.0, "strain energy of the fixed cell, eV": 0.03, "atoms around the guest (x y z from it, Å)": "Co 1.03 0.89 -1.03; Si -0.93 -1.13 0.93; Si -0.46 2.03 0.46; Si 2.15 -0.60 0.47; Si -0.47 -0.60 -2.15; Co -1.84 0.68 1.84; Co -1.87 -2.03 -0.85; Co 0.85 -2.03 1.87; Si 2.27 2.12 0.45; Si -0.45 2.12 -2.27; Si 2.25 -0.59 -2.25; Si -0.47 -0.64 3.26; Si -3.26 -0.64 0.47; Si -0.47 -3.43 0.47"}, "path": {"about": "These hops can be repeated without end, with any steps between forms that differ by under 0.35 Å, which are taken to have no barrier and aren't listed. Energies here are r²SCAN's with the quicker settings, which can be 0.1 eV or more off, over form A, which is the lowest. A form with no energy wasn't fully relaxed in DFT, and its shape may be a learned potential's. A is in none of these hops, so the barrier includes their forms' height over it, and reaching them from A may cost more.", "forms": {"A": {"energy, eV": 0.0, "form": "The guest is on a site of Co, 0.3 Å from its centre. An atom of Co (4.7 Å from the guest) lies off the sites, or shares one.", "guest's nearest atoms' distances, Å": {"Si": [2.1, 2.11, 2.12, 2.12, 2.21, 2.59, 2.59, 2.65]}}, "B": {"energy, eV": null, "form": "The guest lies 1.33 Å from the nearest site, which is one of Si.", "guest's nearest atoms' distances, Å": {"Si": [1.76, 1.76], "Co": [1.81, 1.81]}}, "C": {"energy, eV": null, "form": "The guest lies 0.92 Å from the nearest site, which is one of Si. Site with no atom of its own within 0.7 Å: Si (0.9 Å from the guest). An atom of Si (1.7 Å from the guest) lies off the sites, or shares one.", "guest's nearest atoms' distances, Å": {"Co": [1.71], "Si": [1.73, 2.2, 2.21]}}}, "hops": [{"from": "B", "to": "C", "in which": "the guest moves 1.07 Å", "top, eV": 1.57}, {"from": "C", "to": "B", "in which": "the guest moves 1.07 Å", "top, eV": 1.57}]}, "notes_on_the_results": {"doubts": ["In the lowest interstitial at least one of the host's atoms has left its own site, which may take a high barrier. The values assume that such an atom stays near, though it may go off altogether and leave the guest with a vacancy. By the quicker settings, the guest in the undisturbed crystal lies about 0.9 eV higher, and would have a higher solution energy, a stronger binding to vacancies and perhaps a lower barrier, by up to that much."]}, "run_times": ["a perfect crystal, relaxed in r²SCAN in VASP, 5 runs (2 to 3 atoms): 62 to 189 s each on 32 vCPUs (AMD EPYC, Intel Xeon).", "a perfect crystal, relaxed in PBEsol in VASP, 4 runs (2 to 3 atoms): 34 to 140 s each on 32 vCPUs (AMD EPYC).", "a perfect crystal, relaxed in RPBE in VASP, 4 runs (2 to 3 atoms): 33 to 172 s each on 32 vCPUs (AMD EPYC, Intel Xeon).", "a perfect crystal, relaxed in r²SCAN+rVV10 in VASP, 4 runs (2 to 3 atoms): 68 to 237 s each on 32 vCPUs (AMD EPYC, Intel Xeon).", "a reference gas, relaxed in r²SCAN in VASP, with its vibrations, 2 runs (2 to 5 atoms): 197 to 443 s each on 16 vCPUs (AMD EPYC).", "a reference gas, relaxed in PBEsol in VASP, with its vibrations, 2 runs (2 to 5 atoms): 195 to 223 s each on 16 vCPUs (AMD EPYC).", "a reference gas, relaxed in RPBE in VASP, with its vibrations, 2 runs (2 to 5 atoms): 90 to 269 s each on 16 vCPUs (AMD EPYC, Intel Xeon).", "a reference gas, relaxed in r²SCAN+rVV10 in VASP, with its vibrations, 2 runs (2 to 5 atoms): 550 to 2,214 s each on 16 vCPUs (AMD EPYC).", "single points in r²SCAN and r²SCAN+rVV10 in VASP, with Bader charges by critic2, and r²SCAN's levels on the fine mesh, 5 runs (192 to 193 atoms): 6,969 to 21,130 s each on 32 vCPUs (AMD EPYC, Intel Xeon).", "a PBEsol single point in VASP, on the coarse mesh, 5 runs (192 to 193 atoms): 1,694 to 3,688 s each on 16 vCPUs (AMD EPYC, Intel Xeon).", "a RPBE single point in VASP, on the coarse mesh, 5 runs (192 to 193 atoms): 2,074 to 3,146 s each on 16 vCPUs (AMD EPYC, Intel Xeon).", "a search for forms and paths with the learned potential PET-OMat-S 1.0, which only proposes structures (193 atoms): 4,806 s on 8 vCPUs (AMD EPYC).", "a search with a learned potential, with no result as it ran out of memory: 49 s on 8 vCPUs (Intel Xeon).", "a search for forms and paths with the learned potential PET-MAD-S 1.6, which only proposes structures (193 atoms): 2,069 s on 32 vCPUs (Intel Xeon).", "the choice of the next runs, with any further paths from the learned potential PET-OMat-S 1.0, 14 runs: 3 to 109 s each on 4 vCPUs (AMD EPYC, Intel Xeon).", "a r²SCAN single point in VASP, to screen a proposed structure, 43 runs (193 atoms): 1,897 to 5,132 s each on 16 vCPUs (AMD EPYC, Intel Xeon).", "a r²SCAN relaxation in VASP, with the guest's force constants, 6 runs (193 atoms): 5,924 to 16,347 s each on 32 vCPUs (AMD EPYC, Intel Xeon).", "a r²SCAN search for a saddle in VASP, with the guest's force constants and a descent to its ends, 6 runs (193 atoms): 11,303 to 22,576 s each on 32 vCPUs (AMD EPYC, Intel Xeon).", "PBEsol single points in VASP, with and without spin, 2 runs (193 atoms): 5,641 to 5,971 s each on 16 vCPUs (AMD EPYC)."]}